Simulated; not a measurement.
{"material": "amorphous Ta₇₄Ge₂₆ oxide", "nominal_atomic_percent": {"Ge": 7.72, "O": 70.33, "Ta": 21.96}, "how_its_cells_were_made": "The learned potential PET-MAD-S 1.6 cooled 6 melts of about 100 atoms (starting temperature 4100 to 4500 K) at 91 to 98 K/ps, with its pressure corrected to DFT's, to 45% of their starting temperature, and then to 300 K in a few ps. VASP, in r²SCAN+rVV10 without spin, then relaxed each glass's atoms and volume at 0 K. Springs kept the hot anions from pairing. So fast a quench leaves more disorder than a real glass has, and the composition may really crystallise or unmix.", "cell": "Number 1 of 6. One cell's values scatter about the glass's.", "atoms_in_the_cell": {"Ge": 8, "O": 71, "Ta": 22}, "structure": {"method": "A learned potential's quench, last relaxed in r²SCAN+rVV10 by our DFT code.", "cubic_cell_side_angstrom": 11.087, "positions_angstrom": {"Ge": [[7.26, 3.59, 5.87], [8.32, 4.34, 2.59], [9.15, 5.82, 5.22], [6.74, 1.07, 9.95], [1.9, 3.91, 1.05], [1.3, 3.91, 9.38], [1.42, 5.35, 3.77], [8.33, 5.32, 8.0]], "O": [[2.5, 5.16, 9.59], [9.51, 1.43, 4.26], [0.56, 3.92, 10.97], [1.2, 6.88, 2.87], [5.76, 6.63, 2.73], [7.12, 6.06, 9.15], [2.89, 2.49, 0.85], [10.15, 10.36, 5.83], [9.94, 3.71, 2.55], [4.2, 9.6, 4.25], [7.56, 3.8, 7.59], [2.43, 0.01, 10.62], [2.79, 5.35, 1.09], [11.04, 0.92, 9.74], [6.77, 10.39, 9.87], [0.43, 2.64, 4.86], [0.68, 7.89, 6.25], [9.98, 7.28, 0.29], [3.47, 0.84, 5.46], [7.94, 10.65, 4.46], [9.05, 7.86, 9.0], [1.23, 3.87, 2.7], [0.79, 9.69, 8.89], [7.14, 7.66, 0.17], [5.59, 1.31, 0.15], [8.05, 5.04, 0.99], [5.01, 9.56, 0.37], [7.48, 0.06, 1.48], [2.08, 9.83, 2.14], [6.71, 8.22, 4.95], [5.71, 10.74, 6.19], [2.45, 5.79, 6.84], [11.02, 9.79, 0.51], [0.39, 4.2, 7.87], [3.82, 0.44, 2.28], [9.9, 1.92, 6.97], [2.45, 3.35, 6.41], [7.52, 6.08, 6.15], [8.84, 4.02, 5.14], [9.75, 5.84, 6.99], [9.56, 0.98, 1.99], [0.21, 5.44, 5.07], [1.15, 0.74, 7.0], [6.08, 9.23, 2.52], [1.85, 2.35, 8.85], [0.44, 1.55, 1.08], [8.41, 1.45, 10.4], [1.34, 7.79, 11.05], [8.16, 10.58, 7.45], [6.09, 1.48, 8.41], [3.61, 7.67, 1.21], [5.97, 0.55, 3.37], [7.38, 2.87, 2.8], [3.56, 7.59, 9.08], [3.51, 0.31, 8.16], [9.29, 5.12, 9.51], [3.0, 4.9, 4.34], [6.28, 8.31, 8.12], [1.5, 9.79, 4.78], [7.3, 1.83, 5.63], [4.59, 6.53, 5.42], [10.65, 9.08, 3.02], [0.43, 7.01, 8.8], [4.82, 2.92, 6.56], [8.13, 5.8, 3.58], [9.53, 7.54, 4.92], [1.51, 1.05, 3.19], [9.31, 9.98, 10.0], [5.92, 4.41, 4.99], [4.86, 5.38, 7.68], [5.0, 6.39, 10.68]], "Ta": [[5.51, 7.83, 1.24], [10.91, 2.15, 3.06], [3.89, 4.65, 6.06], [2.19, 0.76, 1.2], [9.91, 0.44, 0.0], [8.48, 6.31, 10.78], [5.27, 6.8, 8.76], [5.53, 10.97, 1.45], [0.88, 8.5, 1.81], [6.09, 9.9, 4.51], [10.78, 8.48, 9.91], [7.88, 1.03, 3.09], [0.68, 6.24, 7.11], [4.77, 1.09, 7.02], [7.77, 9.34, 8.75], [10.82, 8.91, 4.95], [6.19, 6.41, 4.6], [1.66, 0.32, 8.82], [2.98, 6.68, 10.74], [8.87, 0.72, 6.1], [0.8, 2.56, 6.67], [2.82, 10.86, 4.11]]}}, "density": {"method": "The volume that VASP's r²SCAN+rVV10 gave after the learned potential's quench.", "known_error": "It was 4% from the measured density (root mean square) in 45 oxide glasses and dense films.", "g_per_cm3": 6.94}, "thermal_conductivity": {"method": "Calculated by the harmonic theory of Allen and Feldman, in r²SCAN+rVV10 without spin, by our plane-wave PAW DFT code. That relaxed the cell's atoms again at its volume, to 0.003 eV/Å, and found its force constants by perturbation theory, at 500 eV and Γ. They were interpolated to 4×4×4 wavevectors, with the long-ranged forces of the Born charges. A mode's diffusivity sums its couplings to the others by the heat flux, and we gave that sum's delta function a Gaussian's standard deviation of 1.2 meV, which is four spacings of the lower half of the modes. The modes have Bose–Einstein statistics, and the structure is frozen at every temperature. Anharmonicity, the long free paths of sound waves, any electrons' heat and a film's interfaces are left out.", "known_error": "It usually reads low, and it failed its check on films. For about 55 bulk oxide glasses at room temperature, it gave a median 0.8 of the measured value, and 0.65 to 1.1 for eight in ten. About a quarter of those were measured as diffusivities, which we multiplied by our own heat capacities. For 19 oxide and nitride films the median was 0.8 too, but that range was 0.5 to 1.6, and it predicted the changes between one laboratory's films no better than assuming none. In–Zn and In–Ga–Zn oxides read 0.45 to 0.75, and no oxide of Hf or Zr could be checked. Other temperatures are nearly unchecked, and the cold values can be much lower still, as Si₃N₄'s was at 100 K.", "cautions": ["Some of these results are doubtful; see the notes after them."], "at_300_k_w_per_m_k": 0.669, "along_x_y_and_z_at_300_k_w_per_m_k": [0.695, 0.627, 0.685], "by_temperature_w_per_m_k": {"100 K": 0.35, "150 K": 0.469, "200 K": 0.556, "250 K": 0.62, "300 K": 0.669, "400 K": 0.733, "500 K": 0.771, "600 K": 0.794}, "notes_on_the_results": {"cautions": ["In this cell, some interpolated modes away from Γ are imaginary, and are left out."]}}, "dielectric_response": {"method": "Perturbation theory in r²SCAN+rVV10 by our DFT code, on a shifted 2×2×2 mesh, with the ions' part from the harmonic modes at Γ. One soft mode can dominate that part in a cell.", "known_error": "These weren't themselves checked against measurements. In 356 oxide cells both constants were a median 2% above those of a method in VASP, whose static constant erred by about 25% against measured oxides. That one was 1.6 to 1.8 times too high for five of nine films with much La or Zr, and only 0.4 to 0.6 of the four highest measured constants, those of Nb₂O₅, SrTa₂O₆, LaLuO₃ and a bismuth borate.", "electronic_dielectric_constant": 4.1, "static_dielectric_constant": 16.7, "mean_born_charges_e": {"Ge": 3.94, "O": -2.34, "Ta": 6.13}}, "run_times": ["r²SCAN+rVV10 relaxation, perturbation theory with a field and Allen–Feldman sums in our DFT code (101 atoms): 707 s on 16 vCPUs (AMD EPYC)."]}